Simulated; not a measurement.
{"formula": "Cd2ZnTe2Se", "space_group": "Cmc2_1", "property": "point defect", "of": {"defect": "Zn vacancy"}, "method": {"name": "HSE06 supercell at one k-point, with the atoms held where r²SCAN+rVV10 left them after a search in PBEsol, and corrected for its size", "program": "VASP 6.6.1, with our DFT code for the band gap and the permittivities, and pydefect 0.10.1 for the correction", "known_error": "This sort of defect wasn't checked systematically, but donors' levels deeper than 0.1 eV were 0.3 eV from measured ones on average, and anion vacancies' 0.5 eV; it binds localised holes less deeply than our study in r²SCAN, by up to 2 eV in the widest gaps."}, "notes": ["Charges from +4 to −2 were calculated, in a supercell of 48 atoms whose images lie 10.4 Å apart. There, at one mean-value k-point, away from Γ, VASP relaxed 37 defect structures with PBEsol, and then, with r²SCAN+rVV10, the best at each charge that the defect held. A relaxation stops, often at its first step in the second functional, once it is predicted to gain under 4 meV more in the first or 8 meV in the second, and that gain is counted. One that runs out of steps may have up to 50 meV left. The size correction (after Kumagai and Oba) uses a static permittivity of 10.0 to 10.5 by axis.", "At a charge of 0 or above, the vacancy's holes can bond the anions around it in many ways. So further starting structures brought those anions together, or moved one towards the empty site. The most promising new structures, if any, were also relaxed in r²SCAN+rVV10, and count where it finds them clearly lower. A still lower one isn't ruled out.", "The remaining notes are on the crystal's structure and ground state.", "The gap in r²SCAN+rVV10 is typically 20 to 30% too narrow, by our tests.", "With spin–orbit coupling a gap in r²SCAN+rVV10 is usually too narrow, so it needn't be nearer the real one than the gap without."], "structure": {"cell": {"a": 13.283, "b": 7.594, "c": 7.158}, "sites": [["Cd", "8b", 0.1564, 0.1779, 0], ["Zn", "4a", 0, 0.3558, 0.4768], ["Te", "8b", 0.1562, 0.1794, 0.6063], ["Se", "4a", 0, 0.3562, 0.1321]], "relaxed_in": "r²SCAN+rVV10", "starting_structure": "a calculated one from the Alexandria database"}, "values": {"host_band_gap_eV": 1.75, "stable_charges": [0, -2], "further_charges_may_be_stable": true, "transition_levels": [{"charges": "0/-2", "above_valence_band_eV": 0.68, "below_conduction_band_eV": 1.07}]}, "ground_state": {"method": "r²SCAN+rVV10", "program": "our DFT code", "energy_above_hull_meV_per_atom": 30, "magnetic_order": "none"}, "notes_on_the_results": {"notes": ["VASP then ran HSE06 on five of the defect's structures and on the perfect cell, with the atoms held. Those are the states that were stable in r²SCAN or might become so, and the hybrid hasn't tested any other charge. The valence-band top is the perfect cell's highest level, moved by r²SCAN's step from its k-point to the true top, and the gap of 1.7 eV is HSE06's by our DFT code. These values leave out spin–orbit coupling, which narrows the ground state's gap by 0.20 eV.", "As the Fermi level rises through the gap, the defect's charge goes from 0 to −2. (0/−2) lies 0.68 eV above the valence-band top and 1.07 eV below the conduction-band bottom. It takes more than one electron at once, but there the charge −1 lies 0.07 eV higher, so near that a negative U isn't shown. No positive state was found to be stable in the gap (though the crossing (+3/0) lies only 0.03 eV inside the valence band).", "Counting from the valence-band top, the study from r²SCAN+rVV10's energies, in the same gap, has (0/−1) unsettled at 0.38 eV; (−1/−2) at 0.72 eV. That study's energy at a charge of −1 isn't plain r²SCAN's, whose self-interaction tends to spread a carrier. The trapped hole's energy is taken from its orbital, as calculated in the same structure without that carrier.", "At a charge of −2, its 2 nearest Se (at first 2.46 Å away) move about 0.1 Å inwards, and its 2 nearest Te (at first 2.64 Å away) move about 0.2 Å inwards. At a charge of 0, its 2 nearest Se (at first 2.46 Å away) move about 0.1 Å inwards, and its 2 nearest Te (at first 2.64 Å away) move about 0.5 Å inwards, and two Te have formed a bond of 2.84 Å.", "With self-interaction taken out, the study in r²SCAN traps a hole 0.72 eV from the valence-band top, at a charge of −1. Methods can differ by half an eV or more on such a carrier, even on one structure."]}, "run_times": {"this_property": ["Our DFT code, r²SCAN single point, 2 runs (12 atoms): 11 s (36 k-points) and 20 s (120 k-points) on 4 vCPUs (AMD EPYC 9R45).", "Our DFT code, r²SCAN single point with band energies, 3 runs (12 atoms): from 31 s (64 k-points, bands at 4 k-points) to 43 s (36 k-points, bands at 51 k-points) on 4 vCPUs (Intel Xeon), summing to 1.9 min.", "Our DFT code, HSE06 single point (12 atoms, 48 k-points): 3.2 min on 16 vCPUs (AMD EPYC).", "Our DFT code, r²SCAN DFPT Γ-point phonons, permittivity and Born charges with their ground state (12 atoms, 72 k-points, 6×6×6 k-mesh for the density and further k-points of its own for the field's response): 3.8 min on 16 vCPUs (Intel Xeon).", "pydefect, finite-size charge corrections, 41 runs: 2 to 4 s each on 4 vCPUs, summing to 1.8 min.", "Its runs, timed or not, include those on the perfect crystal, and the semilocal search for the defect's structures."]}}